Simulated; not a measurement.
{"material": "amorphous In₆₂Zn₂₉Ge₉ oxide", "family": "amorphous oxide semiconductors", "design": {"base": "In", "second": "Ge", "second_percent": 9, "third": "Zn", "third_percent": 29, "fourth": null, "fourth_percent": 0}, "nominal_atomic_percent": {"Ge": 3.75, "In": 25.83, "O": 58.33, "Zn": 12.08}, "method": "One cell of this glass, which learned potentials quenched from the melt and DFT then relaxed. One cell's values scatter about the glass's. Springs kept the hot anions from pairing. So fast a quench leaves more disorder than a real glass has, and the composition may really crystallise or unmix. VASP then calculated the cells in r²SCAN+rVV10 at one k-point, without spin. A cell counts as relaxed if no force is over 0.15 eV/Å. A learned potential proposes how the ions follow a strain or a field, and directions in which it slides are pinned. That can leave one cell's modulus a fifth too high. The moduli are Voigt's averages, an upper bound. Neighbours are counted within 1.32 times the cation's usual distance to its three nearest anions, and their means are over the cations. The mean bond length averages each kind of bond's median. The formation energy is from the elements' crystals and molecules, whose runs had their own cutoff and k-meshes, with no correction. The electrons' responses are plain r²SCAN's. ε∞ is from our DFT code, by perturbation theory on a 3×3×3 mesh, with the cells as VASP had relaxed them. The ions' part of κ is VASP's, with Born charges from a finite field at one k-point. The spectrum is VASP's, of independent electrons on a 3×3×3 mesh, with the empty bands raised by HSE06's shift. Tauc's line is fitted where α is 30,000 to 200,000 per cm, and no gap is given where it ends well below the cells' lowest transitions. The index is at 633 nm, from our DFT code's ε∞, with that spectrum's dispersion.", "check_against_measurements": {"summary": "Against measurements on dense films and bulk glasses of oxides and oxynitrides, this method's mean error, and its root-mean-square error in a change, were: density 1% low and 5% (45 cases); Young's modulus 18% low and 21% (29 cases); index 1% high and 3% (34 cases); dielectric constant κ 3% low and 37% (76 cases); Tauc gap 13% low and 23% (31 cases, and 1 with no value). Over amorphous materials of all sorts, they were 1% high and 2% for 50 bond lengths, and 1% high and 13% for 53 coordination numbers. No formation energy or thermal conductivity was compared. Those cases had ε∞ from VASP's finite field at one k-point, so the index and κ with our DFT code's ε∞ haven't been compared with measurements.", "properties": {"density": {"bar": "met", "least_change_taken_as_resolved": "12%"}, "Young's modulus": {"bar": "missed, with an error in a change of 21% (23% among films), against a bar of 11% and 64% for predicting no change", "least_change_taken_as_resolved": "26%"}, "refractive index": {"bar": "missed, with an error in a change of 4.1% among films, against a bar of 3.5% and 19% for predicting no change", "least_change_taken_as_resolved": "7%"}, "dielectric constant κ": {"bar": "missed, with an error in a change of 37% (45% among films), against a bar of 15% and 90% for predicting no change", "least_change_taken_as_resolved": "57%"}, "mean bond length": {"bar": "missed, with an error in a change of 2.7% among films, against a bar of 2% and 22% for predicting no change", "least_change_taken_as_resolved": "4%"}, "mean coordination number": {"bar": "missed, with an error in a change of 13% (15% among films), against a bar of 10% and 69% for predicting no change", "least_change_taken_as_resolved": "17%"}}}, "atoms_in_the_cell": {"Ge": 4, "In": 26, "O": 59, "Zn": 12}, "density_g_per_cm3": 6.167, "youngs_modulus_gpa": 82.277, "mean_coordination": 5.071, "mean_bond_length_angstrom": 2.074, "formation_energy_ev_per_atom": -1.706, "static_dielectric_constant": 14.076, "refractive_index": 2.118, "bulk_modulus_gpa": 95.977, "shear_modulus_gpa": 30.313, "electronic_dielectric_constant": 4.215, "hse06_gap_between_levels_at_gamma_ev": 2.286, "failures": [], "structure_from_the_learned_potential": {"cubic_cell_side_angstrom": 11.083, "positions_angstrom": {"Ge": [[2.44, 2.459, 11.041], [10.06, 1.575, 2.537], [7.187, 4.246, 4.25], [6.079, 9.479, 4.349]], "In": [[5.622, 10.031, 7.829], [0.666, 8.389, 5.544], [4.428, 6.404, 4.27], [0.929, 6.994, 0.296], [3.951, 3.38, 2.793], [6.841, 5.752, 1.293], [2.68, 4.443, 6.173], [7.78, 1.834, 8.112], [6.37, 6.968, 9.478], [3.82, 8.807, 10.617], [4.07, 0.27, 2.504], [2.745, 0.119, 8.643], [10.856, 0.254, 6.613], [9.686, 6.263, 2.821], [6.907, 2.196, 1.663], [8.429, 10.838, 10.244], [8.258, 1.403, 5.082], [9.193, 4.071, 10.62], [4.458, 3.561, 8.884], [9.134, 7.663, 0.05], [9.349, 9.379, 3.237], [2.951, 7.074, 8.057], [0.745, 3.348, 8.274], [3.743, 5.716, 0.551], [0.798, 10.184, 1.036], [4.735, 1.5, 5.67]], "O": [[10.12, 7.779, 4.308], [10.328, 9.316, 7.219], [6.985, 0.389, 0.53], [2.143, 10.591, 2.749], [10.143, 4.541, 8.745], [3.057, 4.768, 4.151], [8.496, 3.588, 5.212], [4.634, 9.65, 1.4], [6.279, 5.521, 5.056], [0.893, 1.128, 8.213], [9.2, 10.597, 5.042], [4.936, 5.324, 2.328], [10.984, 1.839, 4.013], [0.922, 3.131, 10.356], [8.366, 1.617, 3.023], [10.605, 8.359, 1.478], [3.408, 1.845, 9.609], [10.234, 10.96, 2.108], [7.64, 10.65, 8.252], [10.754, 7.484, 9.741], [1.924, 5.704, 1.586], [3.747, 3.841, 10.901], [2.199, 8.603, 0.919], [0.831, 3.527, 6.212], [6.68, 1.402, 6.34], [5.347, 7.041, 0.232], [2.167, 7.602, 4.144], [3.895, 6.276, 6.34], [1.213, 10.439, 5.482], [4.82, 1.839, 1.393], [2.184, 2.832, 1.707], [10.342, 5.527, 0.784], [4.821, 8.355, 3.854], [4.932, 8.125, 8.533], [8.128, 7.342, 1.894], [2.778, 6.86, 10.129], [7.532, 8.919, 10.612], [6.101, 2.237, 9.2], [7.327, 3.82, 0.51], [9.456, 1.718, 6.827], [6.057, 3.006, 3.651], [4.632, 10.515, 9.705], [3.333, 1.749, 4.098], [9.123, 1.871, 9.818], [5.342, 11.061, 4.182], [10.487, 10.38, 10.311], [5.713, 5.219, 8.592], [6.656, 9.191, 6.0], [8.0, 6.069, 10.349], [1.049, 6.942, 7.049], [7.282, 9.578, 3.063], [1.718, 0.683, 11.058], [4.063, 0.036, 7.0], [8.02, 4.934, 2.906], [10.259, 2.689, 1.245], [2.17, 9.2, 8.863], [2.522, 4.625, 8.261], [11.053, 4.851, 3.523], [4.456, 3.364, 6.65]], "Zn": [[5.33, 1.047, 10.522], [0.571, 4.072, 1.609], [0.214, 9.185, 8.913], [8.477, 9.664, 6.65], [1.555, 5.923, 3.522], [10.876, 6.199, 8.281], [1.598, 0.757, 4.163], [11.039, 1.263, 10.097], [10.496, 3.614, 4.955], [5.553, 5.166, 6.758], [6.548, 9.505, 1.185], [2.964, 8.758, 2.792]]}}, "structure_relaxed_by_dft": {"cubic_cell_side_angstrom": 11.045, "positions_angstrom": {"Ge": [[2.446, 2.443, 11.005], [10.017, 1.575, 2.526], [7.159, 4.244, 4.242], [6.065, 9.459, 4.342]], "In": [[5.61, 10.02, 7.801], [0.669, 8.354, 5.528], [4.403, 6.399, 4.256], [0.928, 6.957, 0.29], [3.926, 3.379, 2.782], [6.813, 5.727, 1.284], [2.674, 4.435, 6.156], [7.757, 1.836, 8.088], [6.367, 6.97, 9.436], [3.814, 8.774, 10.573], [4.048, 0.266, 2.498], [2.731, 0.118, 8.601], [10.817, 0.252, 6.583], [9.646, 6.241, 2.812], [6.872, 2.191, 1.662], [8.399, 10.803, 10.219], [8.231, 1.399, 5.072], [9.157, 4.056, 10.578], [4.451, 3.559, 8.849], [9.105, 7.637, 0.046], [9.331, 9.342, 3.235], [2.939, 7.056, 8.025], [0.741, 3.327, 8.253], [3.736, 5.703, 0.548], [0.796, 10.148, 1.032], [4.724, 1.514, 5.641]], "O": [[10.077, 7.73, 4.315], [10.304, 9.265, 7.184], [6.973, 0.377, 0.554], [2.117, 10.551, 2.735], [10.09, 4.511, 8.7], [3.045, 4.755, 4.139], [8.45, 3.589, 5.234], [4.608, 9.618, 1.389], [6.274, 5.553, 5.025], [0.873, 1.112, 8.191], [9.172, 10.558, 5.027], [4.924, 5.315, 2.327], [10.934, 1.831, 4.01], [0.921, 3.135, 10.337], [8.325, 1.626, 3.022], [10.573, 8.318, 1.494], [3.37, 1.866, 9.528], [10.183, 10.923, 2.087], [7.63, 10.611, 8.229], [10.718, 7.447, 9.697], [1.923, 5.674, 1.587], [3.757, 3.82, 10.882], [2.188, 8.568, 0.9], [0.84, 3.489, 6.193], [6.655, 1.374, 6.334], [5.333, 7.034, 0.225], [2.165, 7.568, 4.131], [3.891, 6.268, 6.324], [1.219, 10.399, 5.464], [4.79, 1.832, 1.376], [2.165, 2.8, 1.714], [10.303, 5.51, 0.78], [4.791, 8.35, 3.847], [4.916, 8.109, 8.501], [8.082, 7.32, 1.881], [2.76, 6.82, 10.088], [7.497, 8.88, 10.557], [6.077, 2.225, 9.17], [7.287, 3.804, 0.495], [9.432, 1.726, 6.813], [6.016, 2.997, 3.661], [4.604, 10.492, 9.669], [3.316, 1.752, 4.082], [9.09, 1.865, 9.796], [5.349, 0.006, 4.159], [10.45, 10.33, 10.286], [5.717, 5.211, 8.57], [6.629, 9.148, 5.997], [7.987, 6.043, 10.298], [1.052, 6.885, 6.996], [7.272, 9.534, 3.057], [1.736, 0.666, 11.007], [4.04, 0.04, 6.955], [8.006, 4.889, 2.88], [10.21, 2.677, 1.219], [2.173, 9.149, 8.804], [2.511, 4.615, 8.244], [10.999, 4.819, 3.508], [4.463, 3.376, 6.618]], "Zn": [[5.311, 1.043, 10.498], [0.574, 4.052, 1.583], [0.218, 9.151, 8.884], [8.451, 9.609, 6.633], [1.531, 5.891, 3.518], [10.829, 6.168, 8.228], [1.591, 0.769, 4.153], [11.0, 1.26, 10.085], [10.449, 3.612, 4.961], [5.564, 5.182, 6.732], [6.526, 9.448, 1.192], [2.954, 8.722, 2.773]]}}, "run_times": ["r²SCAN response to a field in our DFT code, 4 runs (98 to 101 atoms): 28 to 34 s each on one H100."]}